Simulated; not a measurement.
{"formula": "LuVO4", "space_group": "I4_1/a", "property": "point defect", "of": {"defect": "Si on V's site"}, "method": {"name": "r²SCAN supercell at one k-point, searched from several starting structures in PBEsol, relaxed in VASP, given its energies by single points in our DFT code, corrected for its size, and set against HSE06's band edges", "program": "VASP 6.6.1 for the supercells' structures, with our DFT code for their energies, our DFT code for the band edges and the permittivity, and pydefect 0.10.1 for the correction", "known_error": "Twenty-four acceptors' levels were 0.26 eV from measured ones on average, and mostly too deep, and localised holes were up to 0.8 eV too deep; formation energies were 0.5 eV off for Schottky and Frenkel pairs, nearly all in halides, and a like calculation of neutral oxygen vacancies was 0.8 eV off. All those tests but the oxygen vacancies' had VASP's energies for the supercells, and not our DFT code's. The cells weren't relaxed again in our DFT code, which would usually change the energies only slightly. A capture's relaxation and emission peak are more sensitive to that."}, "notes": ["Charges from +3 to −1 were calculated, in a supercell of 60 atoms whose images lie 9.6 Å apart. There, at one mean-value k-point, away from Γ, VASP relaxed 16 defect structures with PBEsol, and then, with r²SCAN, the best at each charge that the defect held. A relaxation stops, often at its first step in the second functional, once it is predicted to gain under 4 meV more in the first or 8 meV in the second, and that gain is counted. One that runs out of steps may have up to 50 meV left. The size correction (after Kumagai and Oba) uses a static permittivity of 12.2 to 17.7 by axis.", "This Si has no valence electron left to give once the defect's charge is −1, so at +1 the further holes are on the host's atoms. Only the nearest neighbours are listed, so longer bonds may be left out. In such a compound of V, HSE06's gap may be too wide as well as too narrow, and the levels' depths err with it. The edges' error also passes into the formation energies of charged states, and of those with a shallow or localised carrier.", "The remaining notes are on the crystal's structure and ground state.", "A real form can lie above another if it is made at high pressure or temperature. DFT can also misrank two forms, as r²SCAN puts rutile above anatase, and hcp Co above bcc.", "In our tests on thirteen oxides of pentavalent V, the gap in r²SCAN was from 13% narrower than the measured one to 30% wider, and more often wider."], "caution": "Some of these results are doubtful; see the notes after them.", "values": {"host_band_gap_eV": 4.17, "stable_charges": [1, 0, -1], "further_charges_may_be_stable": true, "transition_levels": [{"charges": "+1/0", "above_valence_band_eV": null, "below_conduction_band_eV": null}, {"charges": "0/-1", "above_valence_band_eV": 1.18, "below_conduction_band_eV": 2.99, "kind": "hole localised at the defect"}], "formation_energy_with_fermi_level_at_valence_band_top_eV": {"+1": null, "0": 1.69, "-1": 2.88}, "formation_energy_with_fermi_level_in_mid_gap_eV": 0.79, "growth_for_these_energies": {"favours_the_defect": "most", "chemical_potentials_from_elements_at_0_K_eV": {"Si": -6.86, "V": -6.51}, "in_equilibrium_with": ["O₂ gas at 1000 K and 1 bar", "solid Lu₂Si₂O₇ from the Materials Project"]}, "unpaired_electrons": {"+1": null, "0": 1, "-1": 0}, "capture_of_a_carrier": {"charge_before": 0, "captures": "electron", "zero_phonon_line_eV": 2.99, "relaxation_energy_eV": 1.09, "mean_phonon_energy_meV": 60, "huang_rhys_factor": 18.1, "classical_barrier_to_nonradiative_capture_eV": 0.82, "emission_peak_if_radiative_eV": 1.9, "emission_width_at_300_K_eV": 0.67}}, "structure": {"origin_choice": 2, "cell": {"a": 4.97, "c": 10.991}, "sites": [["Lu", "4a", 0, 0.25, 0.125], ["V", "4b", 0, 0.25, 0.625], ["O", "16f", 0.1502, 0.006, 0.2938]], "relaxed_in": "r²SCAN", "starting_structure": "a calculated one from the Materials Project"}, "ground_state": {"method": "r²SCAN", "program": "our DFT code", "energy_above_hull_meV_per_atom": 21, "magnetic_order": "none"}, "notes_on_the_results": {"notes": ["Aligned by the mean electrostatic potential, HSE06's valence-band top lies 0.71 eV below r²SCAN's, and its conduction-band bottom 0.56 eV above r²SCAN's, whose gap is 2.91 eV with the supercell's settings. Unless it is said below, a deep level stays put while those edges move, so its depth changes by that edge's shift.", "The formation energies and levels are from single points in our DFT code with r²SCAN, at the same k-point, on the structures that VASP relaxed: the perfect cell's and the defect's at charges of +2, +1, 0 and −1, and also as the trapped hole distorts it. The elements' energies are our DFT code's too, as the chemical potentials are. The structures, the spins, the orbitals that decide which states count and the relaxation that follows a capture are VASP's. So are r²SCAN's own gap and band edges above, and the energy by which the perfect crystal traps a carrier, which therefore compares only roughly with the energies here.", "The level (+1/0) isn't settled, since if the localised hole comes out too deep, it comes out too near the valence band. At the level (0/−1) the hole is localised on a single O (one with 2 Lu and 1 Si neighbours). Its energy is taken from the orbital that it empties, in the distorted cell with that orbital filled, since r²SCAN would spread it out, and moves with the valence-band top from r²SCAN to HSE06.", "At a charge of −1, it has 4 O at 1.67 Å, where V had 4 O at 1.72 Å. At a charge of +1, it has 5 O at 1.61 to 1.82 Å, where V had 4 O at 1.72 Å, and lies 0.7 Å off the site, and one O atom has moved 1.0 Å off its site, and two O have formed a bond of 1.55 Å. At a charge of 0 the defect has the localised hole. 67% of its orbital is on one O, with 14% on another O nearby. The first O's bond to Si, of 1.67 Å, lengthens by 0.05 Å, and its 2 bonds to Lu, of 2.27 to 2.33 Å, lengthen by 0.15 Å.", "At a charge of 0 the defect can capture an electron from the conduction-band bottom, which frees 2.99 eV. The atoms then move, by 2.5 amu^½ Å in mass-weighted distance, and give 1.09 eV to phonons, so the emission peaks at 1.90 eV. Of that relaxation, 0.37 eV is the correction for the cell's size, mostly for the ions' polarisation beyond it. The motion and its forces are only those within the cell. By the forces that set off that motion, the phonons' mean energy is 60 meV, and so the Huang–Rhys factor is 18. That makes the band 0.60 eV wide at half its height in the cold, and 0.67 eV at 300 K. The two states' parabolas cross 0.82 eV up, which is the classical barrier to capture without light. Any error in HSE06's gap passes into these energies. Stiff modes rule the phonons' mean energy, so the Huang–Rhys factor is a lower bound. The electron is taken from its band's edge, though by this method it first traps itself in this crystal, by 0.50 eV, which would lower the zero-phonon line by as much. In our tests in GaN, this method's emission peaks were 0.15 to 0.9 eV too low.", "A state at a charge of +2 isn't counted, since this method can't put a further, loosely held hole on the same footing as the trapped first one.", "By this method a hole also traps itself in the perfect crystal, by 0.23 eV, so no more than the rest of its depth binds it to the defect.", "O₂ is taken as no richer than at 1000 K and 1 bar, and all else is at 0 K. With the Fermi level less than 1.30 eV below the conduction-band bottom its energy is below zero, so it would form until it had pushed the Fermi level back.", "With two or more holes, this defect may have a lower structure than the search found, since two O atoms can then bond, and not every pair was tried. So the values that this is likeliest to change aren't given, and the others are for the structures that were found.", "The remaining notes are on the crystal's structure and ground state.", "The crystal's relaxation began in space group C2/c with 12 atoms in the primitive cell, and ended within 0.03 Å of the higher symmetry of space group I4_1/a.", "The crystal lies 21 meV per atom above another structure of this formula, a measured one (COD 9013518) in space group I4_1/amd."]}, "run_times": {"this_property": ["Our DFT code, r²SCAN single point, 7 runs: from 6 s (12 atoms, 75 k-points) to 48 s (60 atoms, 1 k-point, spin-polarised, charged cell) on 4 vCPUs, summing to 3.0 min.", "Our DFT code, HSE06 single point with band energies (12 atoms, 75 k-points, bands at 2 k-points): 39 s on 16 vCPUs (AMD EPYC).", "Our DFT code, r²SCAN single point with band energies, 2 runs (12 atoms, 128 k-points): 9 s (bands at 4 k-points) and 10 s (bands at 15 k-points) on 4 vCPUs.", "Our DFT code, r²SCAN DFPT Γ-point phonons, permittivity and Born charges with their ground state (12 atoms, 128 k-points, further k-points of its own for the field's response): 24 s on 16 vCPUs (AMD EPYC).", "pydefect, finite-size charge corrections, 22 runs: 2 to 4 s each on 4 vCPUs, summing to 53 s.", "Its runs, timed or not, include those on the perfect crystal, and any on an element, but not those behind its hull of competing phases."]}}